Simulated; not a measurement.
{"formula": "Hg2ZnS3", "space_group": "Cmc2_1", "property": "point defect", "of": {"defect": "Hg on Zn's site"}, "method": {"name": "HSE06 supercell at one k-point, with the atoms held where r²SCAN left them after a search in PBEsol, and corrected for its size", "program": "VASP 6.6.1, with our DFT code for the band gap and the permittivities, and pydefect 0.10.1 for the correction", "known_error": "This sort of defect wasn't checked systematically, but donors' levels deeper than 0.1 eV were 0.3 eV from measured ones on average, and anion vacancies' 0.5 eV."}, "notes": ["Charges from +2 to −2 were calculated, in a supercell of 48 atoms whose images lie 9.7 Å apart. There, at one mean-value k-point, away from Γ, VASP relaxed 15 defect structures with PBEsol, and then, with r²SCAN, the best at each charge that the defect held. A relaxation stops, often at its first step in the second functional, once it is predicted to gain under 4 meV more in the first or 8 meV in the second, and that gain is counted. One that runs out of steps may have up to 50 meV left. The size correction (after Kumagai and Oba) uses a static permittivity of 15.1 to 16.4 by axis.", "An electron that might trap itself beside it wasn't sought. This Hg has no valence electron left to give once the defect's charge is 0, so at +2 the further holes are on the host's atoms. Only the nearest neighbours are listed, so longer bonds may be left out."], "caution": "Some of these results are doubtful; see the notes after them.", "structure": {"cell": {"a": 12.163, "b": 7.035, "c": 6.626}, "sites": [["Hg", "8b", 0.1621, 0.1712, 0], ["Zn", "4a", 0, 0.3397, 0.4985], ["S", "4a", 0, 0.3579, 0.8524], ["S", "8b", 0.1558, 0.1774, 0.3876]], "relaxed_in": "r²SCAN", "starting_structure": "a calculated one from the Alexandria database"}, "values": {"host_band_gap_eV": 1.26, "stable_charges": [2, 0], "further_charges_may_be_stable": true, "transition_levels": [{"charges": "+2/0", "above_valence_band_eV": 0.12, "below_conduction_band_eV": 1.14}]}, "ground_state": {"method": "r²SCAN", "program": "our DFT code", "energy_above_hull_meV_per_atom": 27, "magnetic_order": "none"}, "notes_on_the_results": {"notes": ["VASP then ran HSE06 on two of the defect's structures and on the perfect cell, with the atoms held. Those are the states that were stable in r²SCAN or might become so, and the hybrid hasn't tested any other charge. The valence-band top is the perfect cell's highest level, moved by r²SCAN's step from its k-point to the true top, and the gap of 1.3 eV is HSE06's by our DFT code. These values leave out spin–orbit coupling, which narrows the ground state's gap by 0.02 eV.", "As the Fermi level rises through the gap, the defect's charge goes from +2 to 0. (+2/0) lies 0.12 eV above the valence-band top and 1.14 eV below the conduction-band bottom. It takes more than one electron at once, and there the charge +1 lies at most 0.12 eV higher (which is what a free hole adds to the charge of 0), so the size of any negative U isn't known. No negative state was found to be stable in the gap.", "Counting from the valence-band top, the study from r²SCAN's energies, in the same gap, has (+2/0) at 0.09 eV.", "At a charge of 0, it has 4 S at 2.52 Å, where Zn had 4 S at 2.34 Å. At a charge of +2, it has 3 S at 2.36 to 2.85 Å, where Zn had 4 S at 2.34 Å (of which 1 S is now 2.94 Å away), and lies 1.1 Å off the site, and one S atom has moved 1.0 Å off its site, and two S have formed a bond of 2.10 Å.", "That near the valence-band top, and at so high a charge, (+2/0) may not lie in the gap at all, given the error of the correction for the cell's size.", "The remaining notes are on the crystal's structure and ground state.", "Without spin–orbit coupling, a narrow gap in r²SCAN of a compound of Sb, Te, Hg or Tl can be too wide as well as too narrow."]}, "run_times": {"this_property": ["Our DFT code, r²SCAN single point (12 atoms, 36 k-points): 11 s on 4 vCPUs (AMD EPYC).", "Our DFT code, HSE06 single point (12 atoms, 64 k-points): 1.7 min on 16 vCPUs (AMD EPYC).", "Our DFT code, r²SCAN single point with band energies (12 atoms, 64 k-points, bands at 4 k-points): 15 s on 4 vCPUs (AMD EPYC).", "Our DFT code, r²SCAN DFPT Γ-point phonons, permittivity and Born charges with their ground state (12 atoms, 126 k-points, further k-points of its own for the field's response): 1.8 min on 16 vCPUs (AMD EPYC).", "pydefect, finite-size charge corrections, 14 runs: 2 to 4 s each on 4 vCPUs, summing to 30 s.", "Its runs, timed or not, include those on the perfect crystal, and the semilocal search for the defect's structures."]}}